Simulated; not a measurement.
{"formula": "Ba2N", "space_group": "R-3m", "property": "electric field gradients and quadrupole couplings", "method": {"name": "r²SCAN+rVV10", "program": "dft", "known_error": "In our tests on 74 crystals, 83 quadrupole couplings of various elements lay typically 10% from the measured ones, and within 25% four times in five, though small ones can be far off."}, "notes": ["The gradients are for atoms at rest. Vzz is the tensor's principal value of largest size. A coupling is the size of eQVzz/h, for the isotope's tabulated quadrupole moment Q (Stone, IAEA, INDC(NDS)-0833, 2021)."], "caution": "Some of these results are doubtful; see the notes after them.", "structure": {"cell": {"a": 3.98, "c": 22.763}, "sites": [["Ba", "6c", 0, 0, 0.2679], ["N", "3a", 0, 0, 0]], "relaxed_in": "r²SCAN+rVV10", "starting_structure": "a measured one from the Crystallography Open Database"}, "values": {"sites": {"Ba": {"Vzz_1e21_V_per_m2": -7.98, "asymmetry": 0.0, "isotope": "137Ba", "quadrupole_coupling_size_MHz": 45.6, "highest_NQR_line_MHz": 22.8}, "N": {"Vzz_1e21_V_per_m2": 0.39, "asymmetry": 0.0, "Vzz_axis": "along c", "isotope": "14N", "quadrupole_coupling_size_MHz": 0.194, "highest_NQR_line_MHz": 0.146}}}, "ground_state": {"method": "r²SCAN+rVV10", "program": "dft", "energy_above_hull_meV_per_atom": 0, "magnetic_order": "none"}, "notes_on_the_results": {"notes": ["By Löwdin's projections, N's p orbital along the axis of Vzz holds 1.37 electrons, and the two across it 1.38 each on average. These counts move charge from anions to cations, so they compare only between sites with like neighbours, and to about 0.03 electron. So small an imbalance says little about the gradient.", "At Ba, a coarser mesh of k-points may change the gradient by up to a quarter, or by 0.04 × 10²¹ V/m² where it is small."]}, "run_times": {"this_property": ["r²SCAN+rVV10 single point with electric field gradients, 2 runs (3 atoms): 5 s (4,624 k-points) and 8 s (10,800 k-points) on 16 vCPUs (AMD EPYC).", "r²SCAN+rVV10 single point (3 atoms, 2,646 k-points): 25 s on 4 vCPUs (Intel Xeon).", "Together these used 5.1 vCPU-minutes."]}}